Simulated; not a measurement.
{"formula": "LiNiFeF6", "space_group": "P4_2nm", "property": "band gap", "method": {"name": "HSE06, without phonons or spin–orbit coupling", "program": "dft", "known_error": "In our tests on 44 magnetic insulators of 3d metals, HSE06 missed the measured gap, mostly an edge of absorption, by 0.7 eV on average, and was usually too wide."}, "notes": ["The least direct gap is taken within one spin.", "HSE06's band edges were sought on its k-mesh, at points where the ground state's bands lie at or near their edges, and where its own levels pointed to a narrower gap. So a place that symmetry doesn't fix is usually taken from those bands, and is only rough.", "Excitations within a partly filled d shell can absorb light far below this gap.", "Coordinates of k are in the reciprocal axes of the conventional cell.", "The remaining notes are on the crystal's structure and ground state.", "r²SCAN+U can choose the wrong magnetic order, or give one to a crystal that really has none."], "structure": {"cell": {"a": 4.642, "c": 9.071}, "sites": [["Li", "2a", 0, 0, 0], ["Ni", "2a", 0, 0, 0.3301], ["Fe", "2a", 0, 0, 0.6661], ["F", "4c", 0.1941, 0.1941, 0.503], ["F", "4c", 0.1966, 0.1966, 0.8257], ["F", "4c", 0.204, 0.204, 0.1667]], "relaxed_in": "r²SCAN+U (U = 2.4 eV on Ni and 2.5 eV on Fe)", "starting_structure": "a calculated one from the Alexandria database"}, "values": {"band_gap_eV": 4.22, "gap_type": "between opposite spins", "valence_top_at": "Γ", "conduction_bottom_at": "Γ", "least_direct_gap_eV": 4.74, "least_direct_gap_at": "near k = (0.43, 0, 0)", "sizes_of_the_largest_moments_within_atomic_spheres_μB": {"Fe": 4.13, "Ni": 1.75}}, "ground_state": {"method": "r²SCAN+U", "program": "dft", "energy_above_hull_meV_per_atom": 0, "band_gap_eV": 3.3, "magnetic_order": "ferrimagnetic"}, "notes_on_the_results": {"notes": ["The valence top is in the majority spin, and the conduction bottom in the other."]}, "run_times": {"this_property": ["HSE06 single point with band energies (18 atoms, 32 k-points, bands at 1 k-point, spin-polarised): 56 s on 16 vCPUs (Intel Xeon)."]}}